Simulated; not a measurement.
{"material": "amorphous SiO₂/largely crystalline HfO₂ with an oxide layer of 50% Ge and 50% Lu, at 10.9×10¹⁴ cations/cm²", "family": "thinner and thicker dipole layers between amorphous silica and largely crystalline hafnia", "design": {"dopant": "Ge", "codopant": "Lu", "share": 50, "cations": 12}, "added_cations_1e14_per_cm2": {"Ge": 5.44, "Lu": 5.44}, "method": "Learned potentials made this structure. NEP89 quenched the two films, and PET-MAD relaxed them, and then, with every mass set to 25 u, melted the middle of the stack at 5000 K, held it at 3200 K for 4.5 ps, cooled it to 1400 K in 9 ps and then to 100 K, and relaxed it. r²SCAN at 500 eV (PAW, Γ point, dipole correction) then relaxed it for up to 12 steps, towards 0.12 eV/Å. Atoms tagged 0 stayed where the potentials put them, and those tagged 2 moved as one body. The undoped stacks' and crystalline oxides' values were calculated beforehand in the DFT code, with the same PAW files. A threshold shift is the vacuum step of a blank, which is the same stack with a layer of HfO₂, less this stack's. The blank's layer has as many cations as this one. What HSE06 adds to the blank is taken from a blank with eight. No cell was tested for whether bonds still join the silica to the hafnia.", "check_against_measurements": "At this dose the method failed its check. With La, Al and Y, mean shifts from the blank were 0.37 V off, where predicting no shift gives 0.29, though the three came out in the measured order. From the stack with no layer, which wasn't the check's zero, they were 0.20 V off. The measured values were interpolated or scaled from other doses, and the other elements and quantities are unchecked at this one. No measured shift was compared for Ge. No measured shift was compared for Lu.", "limits": "There is no silicon channel, gate metal or fixed charge, and the layer was put at the interface by hand. The potentials have no explicit long-range electrostatics. PET-MAD's energies favour large dipoles more than r²SCAN's do, so it probably exaggerates differences between layers. The slab's free faces can set its gap. The melt's height is fixed by an assumed volume for each oxide, which the added thickness mostly repeats.", "note": "This is one small glass. Its step scatters from glass to glass by 0.6 to 1.2 V, depending on the layer, so only the mean of many is a prediction. A state's shares are as the DFT code divides it among the atoms, and another division would give other shares.", "zero_of_the_shifts": "The blank only adds HfO₂ to HfO₂, which should shift nothing, yet its vacuum step lies 0.41 ± 0.05 V from that of the stack with no layer, for an unknown cause. So the zero of these shifts is unsure by about that much, and those from the blank were mostly more negative than the measured ones. This layer's mean shift is negative from the blank and positive from the stack with no layer, so the calculation doesn't show which way it moves a threshold.", "threshold_shift_of_all_cells_V": {"mean": -0.181, "standard_error": 0.082, "cells": 127, "mean_from_the_stack_with_no_layer": 0.219}, "r2SCAN": {"vacuum_step_hafnia_less_silica_eV": -1.688, "slab_gap_eV": 3.542, "highest_filled_state_shares": {"O": 0.93, "Si": 0.01, "Hf": 0.02, "Lu": 0.03, "Ge": 0.0}, "lowest_empty_state_shares": {"O": 0.49, "Si": 0.0, "Hf": 0.32, "Lu": 0.0, "Ge": 0.19}, "threshold_shift_V": -0.039, "largest_force_left_eV_per_angstrom": 1.168, "dopants": {"Ge": {"effective_coordination_number": 4.23, "oxygen_bond_angstrom": 1.796, "share_of_its_oxygens_on_Si": 0.27, "share_of_its_oxygens_on_Hf": 0.58}, "Lu": {"effective_coordination_number": 5.42, "oxygen_bond_angstrom": 2.225, "share_of_its_oxygens_on_Si": 0.37, "share_of_its_oxygens_on_Hf": 0.56}}, "Si_O_Si_bridges": 40, "oxygens_on_one_Si": 16, "O_O_bonds": 0}, "structure_from_the_learned_potentials": {"cell_angstrom": [10.5, 10.5, 30.0], "elements": "O O O Si O Si Si Si Si O O O Si O O Si O O Si O Si O O Si O Si O Si O Si O O O O O Si O O Si O Si O O O O O O Si O O O O O O O Si O Si Si Si Si O Si O O O O O Si O O O O Hf O Hf Hf O O O O O O O O O Hf Hf O O O Hf O Hf O O O O Hf O Hf O O O Hf O Hf Hf O O O O Hf Hf Hf O Hf Hf O Hf O O O Hf Hf Hf O O O Hf O Hf O O O O O O O O Hf O O O O O O O Lu O Lu Lu Ge O O O O O O O Ge Lu Ge Ge O O O O O O Ge Lu Ge Lu O O O", "tags": "101001111001011111000011000010001111110101010010000100011110101101010100221221221222211121211122222122112111212212211112111122121221112121111222111111111111111111111111111111111", "positions_angstrom": [[1.281, 4.196, 10.416], [8.64, 5.703, 7.403], [1.998, 9.774, 9.062], [5.654, 4.928, 6.594], [6.681, 10.021, 8.703], [5.379, 0.4, 8.575], [5.765, 9.365, 13.224], [0.809, 8.914, 14.921], [1.831, 4.927, 9.125], [6.353, 4.644, 8.04], [8.553, 8.902, 7.285], [3.353, 3.232, 14.788], [1.719, 0.686, 8.384], [1.38, 2.169, 12.918], [7.656, 6.345, 11.789], [8.321, 2.356, 12.025], [4.351, 9.692, 8.184], [9.158, 1.971, 10.698], [2.967, 1.622, 5.815], [2.766, 3.223, 5.504], [8.082, 9.222, 8.782], [2.188, 3.916, 7.873], [7.81, 7.938, 9.724], [10.118, 0.731, 10.276], [8.873, 7.211, 5.256], [7.969, 4.474, 8.25], [9.904, 9.843, 5.244], [2.728, 4.519, 6.458], [6.693, 9.616, 14.579], [0.227, 0.651, 5.785], [0.451, 7.987, 6.626], [4.494, 1.259, 5.322], [8.482, 3.934, 12.344], [9.247, 10.161, 9.439], [8.453, 4.694, 9.806], [3.195, 8.744, 8.816], [0.945, 1.438, 9.605], [1.618, 5.285, 13.745], [8.563, 2.838, 5.862], [4.645, 8.267, 13.413], [8.208, 5.837, 5.833], [4.976, 1.062, 9.996], [2.876, 1.287, 7.409], [4.115, 2.559, 11.984], [8.455, 3.114, 7.476], [5.592, 3.574, 5.728], [0.924, 7.835, 13.648], [9.53, 8.482, 6.072], [0.432, 0.506, 7.401], [6.58, 5.996, 5.785], [1.726, 0.815, 5.123], [6.712, 8.824, 11.974], [4.114, 5.325, 6.719], [0.811, 6.047, 8.412], [7.326, 1.817, 5.447], [6.888, 7.528, 11.008], [5.556, 6.783, 10.466], [0.261, 4.086, 17.254], [3.962, 6.59, 10.636], [1.43, 6.865, 7.16], [5.277, 1.528, 11.515], [1.761, 5.754, 6.009], [8.71, 5.211, 11.353], [10.136, 5.855, 11.861], [8.563, 4.352, 5.177], [3.439, 8.094, 10.272], [5.712, 1.647, 7.561], [3.302, 5.558, 9.566], [5.797, 2.002, 5.99], [0.087, 10.481, 11.65], [2.737, 7.598, 7.79], [9.898, 2.016, 5.481], [8.068, 3.019, 23.064], [9.541, 10.018, 24.448], [6.873, 8.12, 21.28], [9.543, 3.018, 24.448], [1.704, 8.268, 23.345], [7.715, 8.906, 17.392], [0.337, 4.766, 24.816], [2.817, 6.518, 23.06], [10.073, 3.202, 16.138], [5.538, 6.52, 22.866], [8.396, 1.27, 24.877], [3.145, 4.768, 24.874], [8.066, 6.522, 23.064], [0.86, 1.273, 20.988], [7.542, 1.271, 19.474], [3.523, 9.954, 16.608], [0.336, 8.269, 24.819], [9.02, 10.455, 19.927], [5.537, 10.019, 22.867], [2.482, 0.886, 19.287], [6.74, 4.846, 21.202], [2.786, 8.16, 19.676], [0.291, 3.018, 22.86], [5.585, 1.268, 24.823], [2.819, 3.019, 23.06], [8.397, 8.271, 24.877], [4.291, 3.017, 24.45], [3.062, 2.766, 19.821], [6.954, 1.27, 23.352], [3.144, 1.269, 24.874], [1.512, 6.647, 19.154], [4.034, 0.784, 20.797], [6.956, 4.769, 23.35], [4.136, 6.668, 19.032], [5.434, 6.534, 20.735], [0.142, 6.719, 20.614], [0.288, 10.017, 22.861], [7.653, 1.657, 17.601], [0.289, 6.519, 22.862], [8.398, 4.771, 24.876], [9.053, 7.224, 16.783], [6.952, 8.27, 23.354], [1.706, 4.767, 23.345], [9.646, 5.294, 17.453], [4.821, 2.848, 20.877], [5.994, 2.597, 17.001], [1.395, 4.806, 21.159], [4.288, 10.018, 24.451], [9.59, 8.439, 21.105], [5.061, 8.397, 16.647], [4.251, 4.812, 20.816], [7.724, 4.574, 19.489], [1.705, 1.269, 23.344], [9.542, 6.519, 24.448], [9.436, 7.467, 18.804], [5.586, 4.768, 24.821], [3.558, 9.707, 18.718], [4.289, 6.517, 24.451], [5.54, 3.018, 22.866], [7.97, 8.542, 19.633], [9.439, 5.108, 20.464], [4.391, 8.446, 20.969], [3.144, 8.268, 24.872], [1.661, 8.045, 21.329], [0.336, 1.269, 24.816], [6.468, 1.213, 21.32], [2.543, 1.075, 17.351], [8.707, 2.794, 20.1], [0.084, 3.305, 20.692], [2.816, 10.019, 23.061], [8.065, 10.02, 23.064], [5.584, 8.268, 24.826], [3.821, 10.452, 14.807], [7.054, 4.371, 17.585], [6.774, 2.068, 11.718], [1.774, 4.716, 16.922], [3.284, 1.498, 13.722], [4.341, 4.062, 17.413], [8.292, 4.357, 15.694], [2.75, 4.818, 19.208], [10.5, 10.028, 20.885], [6.84, 6.568, 19.193], [0.843, 10.448, 14.347], [3.506, 6.017, 12.08], [8.996, 1.567, 13.298], [0.646, 3.466, 18.755], [1.202, 9.746, 19.583], [5.116, 0.294, 12.596], [5.308, 10.046, 20.996], [3.134, 7.072, 14.006], [0.137, 0.96, 13.099], [3.271, 4.392, 16.02], [3.98, 5.941, 15.597], [10.016, 8.628, 15.788], [6.36, 9.969, 19.532], [6.587, 3.16, 15.298], [7.365, 6.482, 16.129], [5.475, 0.487, 16.82], [0.14, 6.186, 13.526], [5.555, 6.269, 17.19], [6.406, 9.519, 16.34], [2.38, 4.04, 12.136], [9.513, 6.02, 14.809], [6.075, 2.862, 19.346], [2.174, 8.579, 15.751]]}, "structure_after_r2SCAN": {"cell_angstrom": [10.5, 10.5, 30.0], "elements": "O O O Si O Si Si Si Si O O O Si O O Si O O Si O Si O O Si O Si O Si O Si O O O O O Si O O Si O Si O O O O O O Si O O O O O O O Si O Si Si Si Si O Si O O O O O Si O O O O Hf O Hf Hf O O O O O O O O O Hf Hf O O O Hf O Hf O O O O Hf O Hf O O O Hf O Hf Hf O O O O Hf Hf Hf O Hf Hf O Hf O O O Hf Hf Hf O O O Hf O Hf O O O O O O O O Hf O O O O O O O Lu O Lu Lu Ge O O O O O O O Ge Lu Ge Ge O O O O O O Ge Lu Ge Lu O O O", "tags": "101001111001011111000011000010001111110101010010000100011110101101010100221221221222211121211122222122112111212212211112111122121221112121111222111111111111111111111111111111111", "positions_angstrom": [[1.276, 4.139, 10.363], [8.64, 5.703, 7.403], [2.087, 9.8, 9.071], [5.654, 4.928, 6.594], [6.681, 10.021, 8.703], [5.354, 0.343, 8.481], [5.663, 9.225, 12.964], [0.179, 8.704, 14.854], [1.826, 4.919, 9.112], [6.353, 4.644, 8.04], [8.553, 8.902, 7.285], [3.053, 3.166, 14.435], [1.719, 0.686, 8.384], [1.164, 1.937, 12.948], [7.738, 6.395, 11.731], [8.079, 2.27, 11.909], [4.384, 9.628, 7.996], [9.043, 1.938, 10.654], [2.967, 1.622, 5.815], [2.766, 3.223, 5.504], [8.082, 9.222, 8.782], [2.188, 3.916, 7.873], [7.727, 7.865, 9.599], [10.062, 0.708, 10.283], [8.873, 7.211, 5.256], [7.969, 4.474, 8.25], [9.904, 9.843, 5.244], [2.728, 4.519, 6.458], [6.425, 9.533, 14.371], [0.227, 0.651, 5.785], [0.451, 7.987, 6.626], [4.494, 1.259, 5.322], [8.12, 3.862, 12.286], [9.247, 10.12, 9.423], [8.407, 4.625, 9.803], [3.25, 8.749, 8.756], [0.905, 1.382, 9.632], [1.371, 5.076, 13.823], [8.563, 2.838, 5.862], [4.656, 8.03, 13.09], [8.208, 5.837, 5.833], [4.768, 0.916, 9.881], [2.876, 1.287, 7.409], [3.851, 2.353, 11.86], [8.455, 3.114, 7.476], [5.592, 3.574, 5.728], [0.544, 7.688, 13.556], [9.53, 8.482, 6.072], [0.432, 0.506, 7.401], [6.58, 5.996, 5.785], [1.726, 0.815, 5.123], [6.694, 8.844, 11.76], [4.114, 5.325, 6.719], [0.811, 6.047, 8.412], [7.326, 1.817, 5.447], [6.857, 7.462, 10.905], [5.53, 6.603, 10.555], [-0.416, 3.766, 16.793], [3.905, 6.57, 10.615], [1.43, 6.865, 7.16], [5.054, 1.395, 11.385], [1.761, 5.754, 6.009], [8.598, 5.106, 11.339], [10.081, 5.52, 11.854], [8.563, 4.352, 5.177], [3.567, 8.114, 10.206], [5.712, 1.647, 7.561], [3.301, 5.564, 9.5], [5.797, 2.002, 5.99], [-0.094, 10.393, 11.656], [2.737, 7.598, 7.79], [9.898, 2.016, 5.481], [7.19, 2.722, 22.558], [8.664, 9.721, 23.942], [6.015, 7.834, 20.786], [8.665, 2.721, 23.942], [0.826, 7.971, 22.839], [6.975, 8.629, 17.082], [-0.541, 4.469, 24.31], [1.939, 6.221, 22.555], [9.434, 2.889, 15.652], [4.66, 6.223, 22.361], [7.518, 0.972, 24.371], [2.267, 4.471, 24.369], [7.188, 6.224, 22.558], [0.072, 0.982, 20.525], [6.724, 0.981, 18.971], [2.823, 9.755, 16.201], [-0.541, 7.972, 24.313], [8.204, 10.184, 19.483], [4.659, 9.721, 22.361], [1.686, 0.686, 18.766], [5.898, 4.505, 20.711], [1.949, 7.91, 19.138], [-0.587, 2.72, 22.354], [4.708, 0.971, 24.318], [1.942, 2.721, 22.554], [7.519, 7.973, 24.371], [3.413, 2.72, 23.945], [2.328, 2.521, 19.291], [6.077, 0.972, 22.846], [2.266, 0.972, 24.368], [0.709, 6.356, 18.656], [3.205, 0.525, 20.299], [6.078, 4.472, 22.844], [3.346, 6.447, 18.54], [4.59, 6.245, 20.227], [-0.661, 6.397, 20.109], [-0.59, 9.72, 22.355], [6.703, 1.174, 17.053], [-0.589, 6.222, 22.356], [7.52, 4.474, 24.37], [8.376, 6.856, 16.407], [6.075, 7.973, 22.848], [0.828, 4.47, 22.839], [8.96, 4.934, 17.076], [4.054, 2.595, 20.352], [5.217, 2.472, 16.444], [0.572, 4.514, 20.656], [3.41, 9.721, 23.945], [8.794, 8.154, 20.633], [4.446, 8.32, 16.183], [3.438, 4.553, 20.324], [6.939, 4.269, 19.01], [0.827, 0.972, 22.838], [8.664, 6.222, 23.942], [8.603, 7.061, 18.448], [4.708, 4.471, 24.315], [2.778, 9.49, 18.24], [3.411, 6.22, 23.945], [4.663, 2.72, 22.36], [7.181, 8.253, 19.208], [8.616, 4.769, 20.042], [3.532, 8.172, 20.476], [2.266, 7.971, 24.367], [0.825, 7.776, 20.801], [-0.541, 0.972, 24.31], [5.632, 0.957, 20.808], [1.96, 0.951, 16.82], [7.94, 2.477, 19.504], [-0.72, 3.014, 20.192], [1.938, 9.722, 22.555], [7.187, 9.722, 22.558], [4.707, 7.971, 24.32], [2.818, 9.719, 14.206], [6.462, 4.007, 17.06], [6.552, 1.953, 11.525], [1.078, 4.461, 16.49], [3.08, 1.256, 13.581], [3.668, 4.037, 16.901], [7.667, 4.04, 15.138], [2.01, 4.564, 18.656], [9.709, 9.726, 20.379], [6.039, 6.229, 18.736], [0.149, 10.261, 14.419], [3.194, 6.039, 11.976], [8.674, 1.489, 13.205], [-0.052, 3.087, 18.271], [0.396, 9.506, 19.052], [4.898, 0.146, 12.478], [4.446, 9.753, 20.493], [2.885, 7.397, 13.756], [-0.178, 0.846, 13.124], [2.544, 4.474, 15.48], [3.366, 6.016, 15.284], [9.288, 8.322, 15.499], [5.524, 9.675, 19.048], [5.942, 2.877, 14.748], [6.739, 6.149, 15.639], [4.63, 0.398, 16.043], [-0.078, 6.004, 13.497], [4.91, 6.132, 16.753], [5.816, 9.464, 16.003], [2.285, 3.961, 12.122], [9.116, 5.755, 14.579], [5.302, 2.615, 18.814], [1.393, 8.354, 15.886]]}, "run_times": ["melt and quench of 2 cells with the learned potential PET-MAD, 64 runs (177 atoms): 4,263 to 6,006 s each on 4 vCPUs (AMD EPYC).", "r²SCAN relaxation, 127 runs (177 atoms): 154 to 1,325 s each on 16 vCPUs (AMD EPYC, Intel Xeon).", "HSE06 single point, 4 runs (177 atoms): 616 to 988 s each on 16 vCPUs (AMD EPYC, Intel Xeon).", "r²SCAN relaxation (177 atoms): 655 s on 16 vCPUs (Intel Xeon)."]}